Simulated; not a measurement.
{"formula": "Ti5Sn2Sb", "space_group": "Pbam", "property": "plasma frequency and Fermi velocity", "method": {"name": "r²SCAN", "program": "The DFT code and BoltzTraP2 26.3.1", "known_error": "In our tests on 28 metals, its plasma frequencies missed the measured ones by 13% in the median and were mostly too high, most of all in the magnets Fe and FeSn, at 1.7 and 2.6 times the measured."}, "notes": ["BoltzTraP2 interpolated the bands from 850 irreducible k-points. The sums over the Fermi surface are at 300 K, without spin–orbit coupling. The plasma frequency is Drude's, unscreened. All electrons are taken to have one mean free path λ, which isn't calculated. Correlations that make electrons heavier are left out.", "These are the figures of the magnetic order that is given, and can change much with that order.", "The remaining notes are on the crystal's structure and ground state.", "r²SCAN can give a metal moments that are too large, or that the real one lacks, and can choose the wrong order."], "caution": "The crystal's structure or ground state is in some doubt; see the notes after the results.", "structure": {"cell": {"a": 5.772, "b": 11.014, "c": 4.71}, "sites": [["Ti", "2a", 0, 0, 0], ["Ti", "4g", 0.1688, 0.2357, 0], ["Ti", "4h", 0.1383, 0.6002, 0.5], ["Sn", "4h", 0.1168, 0.8527, 0.5], ["Sb", "2c", 0, 0.5, 0]], "relaxed_in": "r²SCAN", "starting_structure": "a calculated one from the Alexandria database"}, "values": {"plasma_frequency_eV": 2.14, "rms_fermi_velocity_1e5_m_per_s": 2.34, "resistivity_times_mean_free_path_1e-16_ohm_m2": 26.0, "lowest_plasma_frequency_eV": 2.03, "highest_plasma_frequency_eV": 2.23, "resistivity_times_mean_free_path_along_best_axis_1e-16_ohm_m2": 24.3, "resistivity_times_mean_free_path_along_worst_axis_1e-16_ohm_m2": 28.6, "spin_polarisation_of_current_percent": 21}, "ground_state": {"method": "r²SCAN", "program": "dft", "energy_above_hull_meV_per_atom": 90, "magnetic_order": "ferromagnetic", "kind_of_order_is_decided_in_this_method": false}, "notes_on_the_results": {"notes": ["The plasma frequency is 2.23 eV along b, 2.17 along a and 2.03 along c, with a root mean square of 2.14.", "The resistivity times λ is 24.3 × 10⁻¹⁶ Ω m² along b, 25.3 along a and 28.6 along c, with a harmonic mean of 26.0.", "The mean plasma frequency is 1.67 eV for the majority spin and 1.34 eV for the minority spin, which add in squares. In these sums the two spins have 0.35 and 0.25 states per eV and atom, with root-mean-square velocities of 2.38 and 2.28 × 10⁵ m/s. With one relaxation time, the current's spin polarisation is 21%, in favour of the majority spin.", "The remaining notes are on the crystal's structure and ground state.", "The magnetic order is undecided, since the lowest states are too close to rank with confidence."]}, "run_times": {"this_property": ["r²SCAN single point with band energies, 8 runs (16 atoms, 336 k-points, spin-polarised): from 33 s (bands at 56 k-points) to 2.6 min (bands at 425 k-points) on 16 vCPUs, summing to 9.4 min.", "BoltzTraP2, band interpolation and Boltzmann transport, 4 runs (16 atoms, 19 bands): from 4 s (56 irreducible k-points) to 7 s (850 irreducible k-points) on 4 vCPUs (AMD EPYC), summing to 20 s.", "Together these used 2.5 vCPU-hours."]}}